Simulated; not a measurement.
{"formula": "LiTlNd2Mo4O16", "space_group": "C2/c", "property": "point defect", "of": {"defect": "Li on Nd's site"}, "method": {"name": "r²SCAN supercell at one k-point, searched from several starting structures in PBEsol, relaxed in VASP, given its energies by single points in our DFT code, corrected for its size, and set against HSE06's band edges", "program": "VASP 6.6.1 for the supercells' structures, with our DFT code for their energies, our DFT code for the band edges and the permittivity, and pydefect 0.10.1 for the correction", "known_error": "This sort of defect wasn't checked systematically, but donors' levels deeper than 0.1 eV were 0.4 eV from measured ones on average, and anion vacancies' 0.6 eV, and localised holes were up to 0.8 eV too deep; formation energies were 0.5 eV off for Schottky and Frenkel pairs, nearly all in halides, and a like calculation of neutral oxygen vacancies was 0.8 eV off. All those tests but the oxygen vacancies' had VASP's energies for the supercells, and not our DFT code's. The cells weren't relaxed again in our DFT code, which would usually change the energies only slightly."}, "notes": ["Charges from 0 to −2 were calculated, in a supercell of 144 atoms whose images lie 10.3 Å apart. There, at one mean-value k-point, away from Γ, VASP relaxed ten defect structures with PBEsol, and then, with r²SCAN, the best at each charge that the defect held. A relaxation stops, often at its first step in the second functional, once it is predicted to gain under 4 meV more in the first or 8 meV in the second, and that gain is counted. One that runs out of steps may have up to 50 meV left. The size correction (after Kumagai and Oba) uses a static permittivity of 11.8 to 16.1 by axis.", "Only the nearest neighbours are listed, so longer bonds may be left out. In such a compound of Mo and Tl, HSE06's gap may be too wide as well as too narrow, and the levels' depths err with it. The edges' error also passes into the formation energies of charged states, and of those with a shallow or localised carrier.", "The remaining notes are on the crystal's structure and ground state.", "Nd is calculated as trivalent, with its 4f electrons held in the core, so their moment and levels are left out. Its PAW file is pslibrary's, regenerated with an added f projector that was set by agreement with VASP.", "The gap in r²SCAN is usually too narrow, but the 4f levels that are left out, above all Pr's and Tb's, can really lie inside a wide gap, and make the real one narrower still.", "The ground state's values with spin–orbit coupling are our DFT code's without it, plus the changes that VASP finds in r²SCAN, since our DFT code can't add it with our PAW files that hold 4f electrons in the core."], "caution": "Some of these results are doubtful; see the notes after them.", "values": {"host_band_gap_eV": 3.81, "stable_charges": [0, -1, -2], "further_charges_may_be_stable": true, "transition_levels": [{"charges": "0/-1", "above_valence_band_eV": null, "below_conduction_band_eV": null}, {"charges": "-1/-2", "above_valence_band_eV": 1.17, "below_conduction_band_eV": 2.64, "kind": "hole localised at the defect"}], "formation_energy_with_fermi_level_at_valence_band_top_eV": {"0": null, "-1": 3.22, "-2": 4.39}, "formation_energy_with_fermi_level_in_mid_gap_eV": 0.58, "growth_for_these_energies": {"favours_the_defect": "most", "chemical_potentials_from_elements_at_0_K_eV": {"Li": -3.44, "Nd": -8.96}, "in_equilibrium_with": ["O₂ gas at 1000 K and 1 bar", "solid Li₂MoO₄ from the Materials Project", "solid Nd₂Mo₄O₁₅ from the Materials Project", "solid Tl₂Mo₄O₁₃ from the Materials Project"]}, "opposite_growth": {"chemical_potentials_from_elements_at_0_K_eV": {"Li": -2.26, "Nd": -5.48}, "in_equilibrium_with": ["solid TlNdMo₂O₈ from the Materials Project", "solid MoO₂ from the Materials Project", "solid Nd₂MoO₆ from the Materials Project"], "adds_to_formation_energy_eV": 2.3}, "unpaired_electrons_outside_4f_shells": {"-1": 1, "-2": 0}}, "structure": {"cell": {"a": 5.331, "b": 12.956, "c": 19.656, "beta": 93.43}, "sites": [["Li", "4e", 0, 0.1848, 0.25], ["Tl", "4e", 0, 0.4649, 0.25], ["Nd", "8f", -0.0001, 0.3536, 0.0337], ["Mo", "8f", 0.0127, 0.2474, 0.6495], ["Mo", "8f", 0.0168, 0.0621, 0.0929], ["O", "8f", 0.1024, 0.0936, 0.3298], ["O", "8f", 0.1263, 0.3635, 0.8296], ["O", "8f", 0.1509, 0.1658, 0.0431], ["O", "8f", 0.1704, 0.2611, 0.5694], ["O", "8f", 0.2222, 0.044, 0.6022], ["O", "8f", 0.231, 0.2119, 0.715], ["O", "8f", 0.235, 0.1561, 0.8651], ["O", "8f", 0.2452, 0.4802, 0.5401]], "relaxed_in": "r²SCAN", "starting_structure": "a calculated one from the Materials Project"}, "ground_state": {"method": "r²SCAN", "program": "our DFT code", "energy_above_hull_meV_per_atom": 0, "magnetic_order_without_4f_moments": "none"}, "notes_on_the_results": {"notes": ["Aligned by the mean electrostatic potential, HSE06's valence-band top lies 0.39 eV below r²SCAN's, and its conduction-band bottom 0.38 eV above r²SCAN's, whose gap is 3.05 eV with the supercell's settings. These values leave out spin–orbit coupling, which hardly changes the ground state's gap. The 4f electrons of Nd are held in the core, so any band edge, level or trapping that they would bring is left out. Unless it is said below, a deep level stays put while those edges move, so its depth changes by that edge's shift.", "The formation energies and levels are from single points in our DFT code with r²SCAN, at the same k-point, on the structures that VASP relaxed: the perfect cell's and the defect's at charges of 0, −1 and −2, and also as the trapped hole distorts it. The elements' energies are our DFT code's too, as the chemical potentials are. The structures, the spins, the orbitals that decide which states count, the band masses and the relaxation that follows a capture are VASP's. So are r²SCAN's own gap and band edges above, and the energy by which the perfect crystal traps a carrier, which therefore compares only roughly with the energies here. Our DFT code holds the 4f electrons of Nd in the core too, with an f projector that was set by agreement with VASP.", "The level (0/−1) isn't given: a further hole may well be held like the one before it, but this method can't show how deeply. At the level (−1/−2) the hole is localised on a single Tl (one with 6 O neighbours). Its energy is taken from the orbital that it empties, in the distorted cell with that orbital filled, since r²SCAN would spread it out, and moves with the valence-band top from r²SCAN to HSE06. In our tests holes that spread this far over their neighbours came out 0.2 to 0.3 eV too deep in a cell of the usual size. It isn't known whether the defect can turn positive.", "At a charge of −2, it has 3 O at 1.95 to 2.04 Å, where Nd had 8 O at 2.37 to 2.57 Å (of which 5 O are now 2.92 to 3.48 Å away), and lies 0.8 Å off the site. At a charge of −1 the defect has the localised hole. 46% of its orbital is on one Tl, with 15% in all on two O nearby. The Tl's 6 bonds to O, of 2.75 to 3.01 Å, change by between −0.47 and +0.20 Å. The Tl moves 0.45 Å relative to those neighbours.", "The following capture's numbers are only for information, and aren't settled, since the carrier is loosely trapped, and in GaN such a one's emission came out 0.8 eV too low. At a charge of −1 the defect can capture an electron from the conduction-band bottom, which frees 2.64 eV. The atoms then move, by 7.8 amu^½ Å in mass-weighted distance, and give 0.88 eV to phonons, so the emission peaks at 1.76 eV. Of that relaxation, 0.11 eV is the correction for the cell's size, mostly for the ions' polarisation beyond it. The motion and its forces are only those within the cell. By the forces that set off that motion, the phonons' mean energy is 57 meV, and so the Huang–Rhys factor is 15. That makes the band 0.53 eV wide at half its height in the cold, and 0.59 eV at 300 K. The two states' parabolas cross 0.89 eV up, which is the classical barrier to capture without light. Any error in HSE06's gap passes into these energies.", "These further numbers aren't settled. A state at a charge of 0 isn't counted, since this method can't put a further, loosely held hole on the same footing as the trapped first one. If it is counted, then by r²SCAN's own states, at 0, −1 and −2, without the trapped one, (0/−2) lies 1.03 eV above the valence-band top, and the metastable (0/−1) lies 1.16 eV above the valence-band top.", "By this method a hole also traps itself in the perfect crystal, by 0.63 eV, so no more than the rest of its depth binds it to the defect.", "These numbers aren't settled, and are only for information. With the Fermi level at the valence-band top, the formation energy came out at 3.05 eV or less at a charge of 0. A bound isn't a run's energy, but that of the next charge with a weakly bound carrier added.", "O₂ is taken as no richer than at 1000 K and 1 bar, and all else is at 0 K. With the Fermi level less than 1.62 eV below the conduction-band bottom its energy is below zero, so it would form until it had pushed the Fermi level back."]}, "run_times": {"this_property": ["Our DFT code, r²SCAN single point, 2 runs (48 atoms): 14 s (20 k-points) and 26 s (75 k-points) on 16 vCPUs (Intel Xeon).", "Our DFT code, HSE06 single point with band energies (48 atoms, 12 k-points, bands at 2 k-points): 4.5 min on 32 vCPUs (Intel Xeon).", "Our DFT code, r²SCAN single point with band energies (48 atoms, 45 k-points, bands at 4 k-points): 31 s on 16 vCPUs (Intel Xeon).", "Our DFT code, r²SCAN DFPT Γ-point phonons, permittivity and Born charges with their ground state (48 atoms, 20 k-points, 72-point k-mesh for the field's response in a reduced basis): 1.8 h on 16 vCPUs (Intel Xeon).", "pydefect, finite-size charge corrections, 24 runs: 2 to 7 s each on 4 vCPUs, summing to 80 s.", "Our DFT code, r²SCAN single point, 5 runs (144 atoms, 1 k-point): from 26 s to 62 s (charged cell) on 16 vCPUs (Intel Xeon), summing to 3.2 min.", "Our DFT code, r²SCAN single point with band energies (48 atoms, 45 k-points, bands at 13 k-points): 1.7 min on 16 vCPUs (Intel Xeon).", "Its runs, timed or not, include those on the perfect crystal, and any on an element, but not those behind its hull of competing phases."]}}